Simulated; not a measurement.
{"formula": "Na6O(SO4)2", "space_group": "Fm-3m", "property": "lattice thermal conductivity", "of": {"temperature_K": 600}, "method": {"name": "the phonons' Boltzmann equation with three-phonon, four-phonon and isotope scattering, and wave-like tunnelling between branches, on forces from r²SCAN", "program": "The DFT code, phono3py 4.13 and FourPhonon 1.3, with our own scripts for the force constants", "known_error": "In our tests near 300 K, some in PBEsol, crystals that were too anharmonic for this method or had imaginary modes came out at 0.3 to 4 times the measured value."}, "notes": ["The crystal is taken as perfectly ordered, and any mixing of its elements on one kind of site, as in a solid solution, would usually lower the conductivity, and greatly if their masses differ widely.", "An element's sites are numbered in the order in which the structure lists them.", "Wavevectors q are in the reciprocal axes of the conventional cell.", "The remaining notes are on the crystal's structure and ground state.", "The gap in r²SCAN is typically 20 to 30% too narrow, by our tests."], "caution": "Some of these results are doubtful; see the notes after them.", "structure": {"cell": {"a": 9.627}, "sites": [["Na", "24e", 0.2367, 0, 0], ["S", "8c", 0.25, 0.25, 0.25], ["O", "4a", 0, 0, 0], ["O", "32f", 0.3389, 0.3389, 0.3389]], "relaxed_in": "r²SCAN", "starting_structure": "a calculated one from the Materials Project"}, "values": {"conductivity_W_per_m_K": null}, "ground_state": {"method": "r²SCAN", "program": "dft", "energy_above_hull_meV_per_atom": 0, "magnetic_order": "none"}, "notes_on_the_results": {"notes": ["The conductivity isn't settled, since the calculation gives its phonons a mean width of 8.8% of their frequencies, which is too wide for the method, whose limit is 8%. That width may be the method's error, since the crystal has stiff bonds, with phonons up to 1200 cm⁻¹, and where such bonds swing, as in a molecular ion, this method can overstate four-phonon scattering. Without four-phonon scattering, whose calculated rates are unsure once they are so high, the mean width would be 3.1%. The fitted force constants give no imaginary phonon.", "The solution itself came to 1.51 W/(m K), as a mean over directions. That and the figures below may be far off, and count as no values. In our tests, crystals that were too anharmonic mostly came out at 0.4 to 0.9 times their measured conductivities, but CuI at 4 times. The force constants were fitted to the forces in 38 randomly displaced supercells, with Born charges found by perturbation theory with r²SCAN.", "The heat capacity is 2.82 MJ/(m³ K). In displacements as large as classical thermal motion's, the cubic forces are 21% of the harmonic ones. The strongest bonds set that figure, which says little of a loosely held atom. Over all the modes, most of which carry little heat, the phonons' widths are on average 8.8% of their frequencies, and would be 3.1% without four-phonon scattering. Four-phonon collisions make 32% of the scattering of those that carry the heat.", "Half of the heat is carried by phonons below 68 cm⁻¹, and nine tenths below 151, in a spectrum that reaches 1200 and whose widest gap runs from 626 to 984. Half is carried by free paths of over 3.4 nm, in modes that hold 1.5% of the heat capacity. Half is carried by phonons that are faster than 2.9 km/s, and half by those that live longer than 1.5 ps. These medians follow whichever modes still carry the heat, so more scattering can raise them.", "By frequency, 15% of the heat is carried below 40 cm⁻¹, and from there, in steps of 20 cm⁻¹, the shares are 28, 17, 11, 7, 7, 5, 2 and 2%, with 5% above 200. By branch, counted from the lowest at each wavevector, the first 6 carry 20, 29, 16, 4, 5 and 7%, and the other 45 together 19%.", "These are the 8 modes with the largest shares of the heat on this mesh of 343 wavevectors, each with its number of equivalent wavevectors, its frequency, speed and lifetime, and their joint share: branch 3 at q = (2/7, 0, 0), ×6, 57 cm⁻¹, 5.5 km/s, 3.9 ps, 6.7%; branch 3 at q = (1/7, 1/7, 1/7), ×8, 46 cm⁻¹, 5.4 km/s, 2.8 ps, 6.3%; branch 2 at q = (1/7, 1/7, 1/7), ×8, 28 cm⁻¹, 3.1 km/s, 7.9 ps, 6.2%; branch 1 at q = (1/7, 1/7, 1/7), ×8, 28 cm⁻¹, 3.1 km/s, 7.9 ps, 6.2%; branch 2 at q = (2/7, 2/7, 0), ×12, 47 cm⁻¹, 3.1 km/s, 6.8 ps, 6.1%; branch 2 at q = (3/7, 3/7, 1/7), ×24, 67 cm⁻¹, 2.5 km/s, 2.9 ps, 2.8%; branch 1 at q = (3/7, 1/7, 1/7), ×24, 48 cm⁻¹, 2.8 km/s, 1.9 ps, 2.5%; branch 2 at q = (3/7, 1/7, 1/7), ×24, 51 cm⁻¹, 3.0 km/s, 1.5 ps, 2.4%. The modes nearest Γ also stand for the longer waves that the mesh misses, so their shares, and those of the lowest frequencies, depend on the mesh. The four-phonon rates are sampled at random, so the lifetime and share of a mode that is scattered mostly that way can be far off.", "It would be 59% higher without four-phonon scattering, the same with one isotope of each element, and the same by relaxation times. Tunnelling between modes gives 35% of it, or 0.53 W/(m K), which is left out of the shares of the heat above. Our own correction for the longest sound waves, which phono3py's mesh samples poorly, gives 9% of the conductivity. In grains of 100 nm, whose walls scatter every phonon, it is 1.42 W/(m K), or 94% as much. Of the heat in those grains, tunnelling aside, half is carried below 70 cm⁻¹ and nine tenths below 158, and the lowest three branches carry 62%. Tunnelling isn't calculated again for the mean values without four-phonon scattering, with one isotope of each element and in grains, but is held at 0.53 W/(m K).", "By the fitted force constants, the lowest optical mode at Γ is 53 cm⁻¹, with 57% of its kinetic energy on O (57% on O2) and 43% on Na; and the lowest mode of the waves that double the cell, at L, is 73 cm⁻¹, moving the atoms mostly across the wavevector, with 45% of its kinetic energy on Na, 39% on O (33% on O2) and 17% on S.", "At 600 K its phonons are strongly damped. Heat then also shifts their frequencies, which is left out, and can change the value by a third or more. The widths and the four-phonon share may be too high, and the conductivity too low, since the crystal has stiff bonds, with phonons up to 1200 cm⁻¹, and where such bonds swing, as in a molecular ion, this method can overstate four-phonon scattering.", "A separate calculation of its harmonic spectrum, by frozen waves, found no imaginary mode at its own wavevectors."]}, "run_times": {"this_property": ["Drawing of randomly displaced supercells: 1 s on 4 vCPUs (AMD EPYC).", "r²SCAN single point, 30 runs: from 12 s (68 atoms, 2 k-points) to 23 s (68 atoms, 4 k-points) on 4 vCPUs (AMD EPYC), summing to 8.8 min.", "r²SCAN single point, 12 runs: from 8 s (85 atoms, 4 k-points) to 19 s (85 atoms, 2×2×2 k-mesh) on 16 vCPUs (AMD EPYC), summing to 2.4 min.", "r²SCAN DFPT permittivity and Born charges with their ground state (17 atoms, 4×4×4 k-mesh, further k-points of its own for the field's response): 14 s on 16 vCPUs (AMD EPYC).", "phono3py and FourPhonon, phonon Boltzmann transport with three-phonon scattering and randomly sampled four-phonon processes, after a fit of force constants to given forces (17 atoms, 343 three-phonon q-points): 54 s on 16 vCPUs (Intel Xeon).", "Together these used 92 vCPU-minutes."]}}